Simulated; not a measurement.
{"formula": "RbCe2AgSe4", "space_group": "Cmcm", "property": "orbital make-up of the electronic states", "method": {"name": "r²SCAN+rVV10, with Löwdin's projections of the states", "program": "our DFT code", "known_error": "In our tests on 61 crystals, our DFT code and VASP agreed within 0.05 eV on a centre and 1 point on a share nine times in ten, but another choice of orbitals often changes a share by 10 to 60% of itself, and typically moves a centre by 0.1 eV, or by 0.3 for an early metal's d and 0.7 for a metal's p."}, "notes": ["Our DFT code projects the states on free atoms' orbitals, made orthogonal by Löwdin's method, and our own script averages over energy, so counts and shares are approximate.", "A shell's centre is the mean energy of the middle 80% of its filled states, over all its element's atoms, and its marks are the means around their 10% and 90% points. Its count includes its share of the bonds, so a formally empty shell has one too.", "Energies are from the valence-band top, and states are counted down to −12 eV, or −17 for Rb 4p, Ce 5d and Se 4p. A shell may have gaps between its marks, so its centre is a mean and needn't be a level. Weight in a distant band can pull a mark far out, and the centre too.", "The shares of the highest filled and the lowest empty state are means over any states that are degenerate with them. Those within 0.3 eV can differ, since a flatter band nearby can outweigh that state.", "The rest of the states lies in shells that aren't named, such as most elements' outer s, or in no orbital, as between the atoms. Most metals' empty p shells aren't projected on, so their neighbours' counts and shares take in part of that weight.", "The d shell of Ce is wide enough to take in part of the neighbours' states, so its weight in the filled states can be too high.", "These states are calculated without spin–orbit coupling, which would split Ce 4f, Rb 4p and Se 4p.", "The remaining notes are on the crystal's structure and ground state.", "r²SCAN leaves the 4f electron of trivalent Ce at the Fermi level, which can make an insulator a metal. A partly filled 4f shell has several states in r²SCAN, and a calculation can end in one that is up to 0.1 eV per atom above the lowest.", "Beside the open 4f shell of trivalent Ce, Eu or Yb, the gap in r²SCAN+rVV10 usually opens at the 4f levels, and was 4 to 8 times too narrow in our tests on five oxides.", "r²SCAN+rVV10 can choose the wrong magnetic order, or give one to a crystal that really has none."], "caution": "The crystal's structure or ground state is in some doubt; see the notes after the results.", "values": {"filled_shells": {"Rb 4p": {"electrons_per_atom": 6.0, "centre_eV": -11.24, "lower_mark_eV": -11.4, "upper_mark_eV": -11.2}, "Ag 4d": {"electrons_per_atom": 9.8, "centre_eV": -4.5, "lower_mark_eV": -5.1, "upper_mark_eV": -2.3}, "Ce 5d": {"electrons_per_atom": 1.8, "centre_eV": null, "lower_mark_eV": null, "upper_mark_eV": -2.0}, "Ce 4f": {"electrons_per_atom": 1.2, "centre_eV": -0.22, "lower_mark_eV": -2.0, "upper_mark_eV": 0.0}, "Se 4p": {"electrons_per_atom": 4.7, "centre_eV": -2.73, "lower_mark_eV": -4.6, "upper_mark_eV": -1.6}}, "shares_within_0.3_eV_of_the_valence_band_top_percent": {"Ce 4f": 99}, "shares_within_0.3_eV_of_the_conduction_band_bottom_percent": {"Ce 4f": 68, "Ce 5d": 28, "Se 4p": 2, "the rest": 3}, "shares_of_the_highest_filled_state_percent": {"Ce 4f": 100}, "shares_of_the_lowest_empty_state_percent": {"Ce 5d": 68, "Ce 4f": 18, "Se 4p": 6, "Ag 4d": 1, "the rest": 6}}, "structure": {"cell": {"a": 4.349, "b": 14.51, "c": 14.949}, "sites": [["Rb", "4c", 0, 0.116, 0.25], ["Ag", "4c", 0, 0.8409, 0.25], ["Ce", "8f", 0, 0.3676, 0.0645], ["Se", "4a", 0, 0, 0], ["Se", "4c", 0, 0.4417, 0.25], ["Se", "8f", 0, 0.2647, 0.6067]], "relaxed_in": "r²SCAN+rVV10", "starting_structure": "a calculated one from the Alexandria database"}, "ground_state": {"method": "r²SCAN+rVV10", "program": "our DFT code", "energy_above_hull_meV_per_atom": 0, "magnetic_order": "antiferromagnetic", "kind_of_order_is_decided_in_this_method": false}, "notes_on_the_results": {"notes": ["Part of Ce 5d lies far down, among the s bands, which pull its lower mark down to −11.3 eV, and can pull its centre too, which comes out at −3.73 eV, so neither is given as a value.", "The highest energy at which Rb 4p holds most of the states is −11.11 eV, and the next band begins 5.90 eV above that.", "The remaining notes are on the crystal's structure and ground state.", "The magnetic order is undecided, since the lowest states are too close to rank with confidence.", "The gap depends on the order: in r²SCAN+rVV10 and on the same k-points, another state, with a net moment of 1.0 μB per formula unit, has a gap that is 0.12 eV narrower."]}, "run_times": {"this_property": ["Our DFT code, r²SCAN+rVV10 single point with density of states, 2 runs (16 atoms, 676-point k-mesh for the density of states, spin-polarised): 4.2 min (147 k-points) and 14 min (300 k-points) on 16 vCPUs."]}}